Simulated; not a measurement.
{"formula": "ZnS", "space_group": "P3m1", "property": "lattice thermal conductivity", "of": {"temperature_K": 600}, "method": {"name": "the phonons' Boltzmann equation with three-phonon, four-phonon and isotope scattering, and wave-like tunnelling between branches, on forces from r²SCAN", "program": "The DFT code, phono3py 4.13 and FourPhonon 1.3, with our own scripts for the force constants", "known_error": "Our test against measurement left out runs that failed such a check."}, "notes": ["Wavevectors q are in the reciprocal axes of the conventional cell.", "The remaining notes are on the crystal's structure and ground state.", "The gap in r²SCAN is typically 20 to 30% too narrow, by our tests."], "caution": "Some of these results are doubtful; see the notes after them.", "structure": {"cell": {"a": 3.809, "c": 49.843}, "sites": [["Zn", "1a", 0, 0, 0], ["Zn", "1a", 0, 0, 0.125], ["Zn", "1a", 0, 0, 0.2501], ["Zn", "1a", 0, 0, 0.3751], ["Zn", "1a", 0, 0, 0.625], ["Zn", "1a", 0, 0, 0.7501], ["Zn", "1b", "1/3", "2/3", 0.0625], ["Zn", "1b", "1/3", "2/3", 0.3126], ["Zn", "1b", "1/3", "2/3", 0.5001], ["Zn", "1b", "1/3", "2/3", 0.6876], ["Zn", "1b", "1/3", "2/3", 0.8751], ["Zn", "1c", "2/3", "1/3", 0.1876], ["Zn", "1c", "2/3", "1/3", 0.4376], ["Zn", "1c", "2/3", "1/3", 0.5626], ["Zn", "1c", "2/3", "1/3", 0.8125], ["Zn", "1c", "2/3", "1/3", 0.9376], ["S", "1a", 0, 0, 0.0782], ["S", "1a", 0, 0, 0.2033], ["S", "1a", 0, 0, 0.3283], ["S", "1a", 0, 0, 0.5782], ["S", "1a", 0, 0, 0.7033], ["S", "1a", 0, 0, 0.9532], ["S", "1b", "1/3", "2/3", 0.0156], ["S", "1b", "1/3", "2/3", 0.2657], ["S", "1b", "1/3", "2/3", 0.4532], ["S", "1b", "1/3", "2/3", 0.6407], ["S", "1b", "1/3", "2/3", 0.8282], ["S", "1c", "2/3", "1/3", 0.1407], ["S", "1c", "2/3", "1/3", 0.3908], ["S", "1c", "2/3", "1/3", 0.5158], ["S", "1c", "2/3", "1/3", 0.7657], ["S", "1c", "2/3", "1/3", 0.8908]], "relaxed_in": "r²SCAN", "starting_structure": "a calculated one from the Materials Project"}, "values": {"conductivity_W_per_m_K": null}, "ground_state": {"method": "r²SCAN", "program": "dft", "energy_above_hull_meV_per_atom": 0, "magnetic_order": "none"}, "notes_on_the_results": {"notes": ["The conductivity isn't settled, since the mesh of phonons is too coarse for it.", "The solution itself came to 10.3 W/(m K), as a mean over directions. That and the figures below may be far off, and count as no values. The force constants were fitted to the forces in 48 randomly displaced supercells, with Born charges found by perturbation theory with r²SCAN.", "By direction, the solution came to 9.15 W/(m K) in the plane of a and b, and 12.5 along c. These values by direction aren't settled, since the mesh of phonons is too coarse for them.", "The heat capacity is 2.06 MJ/(m³ K). In displacements as large as classical thermal motion's, the cubic forces are 30% of the harmonic ones. The strongest bonds set that figure, which says little of a loosely held atom. Over all the modes, most of which carry little heat, the phonons' widths are on average 4.1% of their frequencies. Four-phonon collisions make 32% of the scattering of those that carry the heat.", "Half of the heat is carried by phonons below 54 cm⁻¹, and nine tenths below 123, in a spectrum that reaches 343 and whose widest gap runs from 204 to 272. Half is carried by free paths of over 83 nm, in modes that hold 1.2% of the heat capacity. Half is carried by phonons that are faster than 2.4 km/s, and half by those that live longer than 40 ps. These medians follow whichever modes still carry the heat, so more scattering can raise them.", "By frequency, in steps of 20 cm⁻¹ from zero, the shares of the heat are 9, 25, 20, 19, 14, 3, 5 and 4%, with 2% above 160. By branch, counted from the lowest at each wavevector, the first 6 carry 10, 10, 7, 6, 5 and 5%, and the other 90 together 58%.", "These are the 8 modes with the largest shares of the heat on this mesh of 147 wavevectors, each with its number of equivalent wavevectors, its frequency, speed and lifetime, and their joint share: branch 8 at q = (0, 0, 1/3), ×2, 27 cm⁻¹, 5.9 km/s, 110 ps, 4.1%; branch 25 at q = (1/7, 0, 1/3), ×6, 80 cm⁻¹, 4.2 km/s, 17 ps, 2.9%; branch 3 at q = (0, 0, 1/3), ×2, 12 cm⁻¹, 2.6 km/s, 370 ps, 2.8%; branch 4 at q = (0, 0, 1/3), ×2, 12 cm⁻¹, 2.6 km/s, 370 ps, 2.8%; branch 25 at q = (0, 1/7, 1/3), ×6, 81 cm⁻¹, 4.1 km/s, 17 ps, 2.7%; branch 2 at q = (1/7, 0, 0), ×6, 39 cm⁻¹, 2.2 km/s, 58 ps, 2.7%; branch 2 at q = (1/7, 0, 1/3), ×6, 39 cm⁻¹, 2.2 km/s, 60 ps, 2.7%; branch 1 at q = (0, 1/7, 1/3), ×6, 38 cm⁻¹, 2.4 km/s, 50 ps, 2.5%. The modes nearest Γ also stand for the longer waves that the mesh misses, so their shares, and those of the lowest frequencies, depend on the mesh. The four-phonon rates are sampled at random, so the lifetime and share of a mode that is scattered mostly that way can be far off.", "It would be 53% higher without four-phonon scattering, 4% higher with one isotope of each element, and the same by relaxation times, which treat every collision as resisting the flow. Tunnelling between modes gives 8% of it, or 0.86 W/(m K), which is left out of the shares of the heat above. Our own correction for the longest sound waves, which phono3py's mesh samples poorly, has taken 10% off the conductivity. In grains of 100 nm, whose walls scatter every phonon, it is 5.76 W/(m K), or 56% as much. That includes 0.86 W/(m K) of tunnelling, which was calculated again with the walls' scattering added to the modes' widths. Of the heat in those grains, tunnelling aside, half is carried below 74 cm⁻¹ and nine tenths below 138, and the lowest three branches carry 18%. Tunnelling isn't calculated again for the mean values without four-phonon scattering and with one isotope of each element, but is held at 0.86 W/(m K).", "By the fitted force constants, the lowest optical mode at Γ is 18 cm⁻¹, moving the atoms mostly perpendicular to c, with 68% of its kinetic energy on Zn and 32% on S; and the lowest mode of the waves that double the cell, at A, is 9 cm⁻¹, moving the atoms mostly perpendicular to c, with 67% of its kinetic energy on Zn and 33% on S. Under 40 cm⁻¹ the fit can be off by tens of cm⁻¹, and can hide a weak instability. A mode can be low because its atoms are heavy, so these shares needn't show which atom is held most loosely.", "At 600 K its phonons are strongly damped. Heat then also shifts their frequencies, which is left out, and can change the value by a third or more.", "In its harmonic spectrum, by frozen waves, a mode at Γ or on the zone's boundary is too soft, beside the calculation's noise, to be sure of its frequency or that it's real."]}, "run_times": {"this_property": ["Drawing of randomly displaced supercells: 3 s on 4 vCPUs (AMD EPYC).", "r²SCAN single point, 52 runs: from 20 s (96 atoms, 10 k-points) to 4.8 min (160 atoms, 12 k-points) on 16 vCPUs, summing to 54 min.", "r²SCAN DFPT permittivity and Born charges with their ground state (32 atoms, 49 k-points, further k-points of its own for the field's response): 3.8 min on 16 vCPUs (Intel Xeon).", "phono3py and FourPhonon, phonon Boltzmann transport with three-phonon scattering and randomly sampled four-phonon processes, after a fit of force constants to given forces (32 atoms, 147 three-phonon q-points): 11 min on 16 vCPUs (Intel Xeon).", "Together these used 18 vCPU-hours."]}}